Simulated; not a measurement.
{"formula": "HfMo7", "space_group": "Im-3m", "property": "plasma frequency and Fermi velocity", "method": {"name": "r²SCAN", "program": "The DFT code and BoltzTraP2 26.3.1", "known_error": "In our tests on 28 metals, its plasma frequencies missed the measured ones by 13% in the median and were mostly too high, most of all in the magnets Fe and FeSn, at 1.7 and 2.6 times the measured."}, "notes": ["BoltzTraP2 interpolated the bands from 165 irreducible k-points. The sums over the Fermi surface are at 300 K, without spin–orbit coupling. The plasma frequency is Drude's, unscreened. All electrons are taken to have one mean free path λ, which isn't calculated. Correlations that make electrons heavier are left out."], "values": {"plasma_frequency_eV": 6.69, "rms_fermi_velocity_1e5_m_per_s": 7.77, "resistivity_times_mean_free_path_1e-16_ohm_m2": 9.15}, "structure": {"cell": {"a": 6.366}, "sites": [["Hf", "2a", 0, 0, 0], ["Mo", "6b", 0, 0.5, 0.5], ["Mo", "8c", 0.25, 0.25, 0.25]], "relaxed_in": "r²SCAN", "starting_structure": "a calculated one, made by putting other elements into a structure from the Materials Project or the Crystallography Open Database and relaxing it with the learned potential PET-OMat"}, "ground_state": {"method": "r²SCAN", "program": "dft", "energy_above_hull_meV_per_atom": 37, "magnetic_order": "none"}, "notes_on_the_results": {"notes": ["On their own k-mesh, these sums have 0.46 states per eV and atom at the Fermi level."]}, "run_times": {"this_property": ["r²SCAN single point with band energies, 3 runs (8 atoms, 7×7×7 k-mesh): from 11 s (bands at 35 k-points) to 15 s (bands at 165 k-points) on 4 vCPUs (Intel Xeon), summing to 40 s.", "r²SCAN single point with band energies, 2 runs (8 atoms, 7×7×7 k-mesh, bands at 320 k-points): 10 s each on 16 vCPUs (AMD EPYC).", "BoltzTraP2, band interpolation and Boltzmann transport, 3 runs (8 atoms): from 17 s (11 bands, 35 irreducible k-points) to 30 s (13 bands, 165 irreducible k-points) on 4 vCPUs (AMD EPYC), summing to 65 s.", "Together these used 12 vCPU-minutes."]}}